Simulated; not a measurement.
{"formula": "NaSrCuS2", "space_group": "P2/c", "property": "relaxed structure and formation energy", "method": {"name": "r²SCAN", "program": "dft", "known_error": "On compounds other than oxides and halides in our tests, it missed measured formation enthalpies by 0.06 eV per atom and volumes by 1.6% on average. Its competing phases and elements may have used any of our builds. Put on one zero, their energies agreed within 0.13 meV per atom in nine of ten, but about one magnetic run in fifty ended in another state."}, "notes": ["A learned potential took the relaxation's first steps, and DFT finished it. No distortion of lower symmetry was looked for, except any that an order of spins or orbitals brings, so the crystal may be unstable against one.", "The hull is built from a list of measured and predicted phases of these elements, in the same method. Most of those were relaxed by a learned potential and then loosely by DFT, which in a few left the potential's cell as it was.", "In our tests the cohesive energies of 22 transition metals missed by 0.4 eV per atom on average, and a compound carries its elements' errors in proportion.", "Our list of phases has no other structure of this formula, so none was compared.", "r²SCAN puts Cu's and Ag's filled d levels too high, so such a compound's gap is typically 0.6 to 1.1 eV too narrow, and can close."], "values": {"formation_energy_eV_per_atom": -1.41, "energy_above_hull_meV_per_atom": 61, "cohesive_energy_eV_per_atom": 3.94, "band_gap_eV": 2.58, "gap_is_direct": false, "least_direct_gap_eV": 2.99, "density_g_per_cm3": 3.37, "volume_Å3_per_atom": 23.49, "magnetic_order": "none", "dimensions_of_bonding": 3, "is_polar": false, "nearest_neighbours_Å": {"Cu–S": 2.13, "Na–S": 2.81, "Sr–S": 3.01}, "neighbours": {"Na": "4 S (2 at 2.81 and 2 at 2.85 Å) [NaS₄, with angles of 95, 102, 128 and 140°]", "Sr": "6 S (2 at 3.01, 2 at 3.03 and 2 at 3.09 Å) [SrS₆ octahedron, angles 81 to 98°]", "Cu": "2 S at 2.13 Å (180° apart)", "S": "1 Cu at 2.13 Å, 2 Na at 2.81 and 2.85 Å and 3 Sr (1 at 3.01, 1 at 3.03 and 1 at 3.09 Å)"}, "shortest_distances_of_other_pairs_Å": {"Na–Cu": 2.88, "Sr–Cu": 3.69, "Na–Sr": 3.71, "Cu–Cu": 3.81, "Na–Na": 3.82}, "lowest_mixture_of_other_formulas": [{"formula": "Na3Cu4S4", "space_group": "Pbam", "share_of_atoms": 0.44, "formation_energy_eV_per_atom": -0.756, "structure_is_from": "the Materials Project"}, {"formula": "SrS", "space_group": "Fm-3m", "share_of_atoms": 0.4, "formation_energy_eV_per_atom": -2.464, "structure_is_from": "the Materials Project"}, {"formula": "Na2S", "space_group": "Fm-3m", "share_of_atoms": 0.12, "formation_energy_eV_per_atom": -1.274, "structure_is_from": "the Materials Project"}, {"formula": "Cu", "share_of_atoms": 0.04}], "energy_above_that_mixture_meV_per_atom": 61}, "structure": {"cell": {"a": 6.883, "b": 4.595, "c": 7.626, "beta": 103.11}, "sites": [["Na", "2e", 0, 0.4705, 0.25], ["Sr", "2f", 0.5, 0.7709, 0.25], ["Cu", "2a", 0, 0, 0], ["S", "4g", 0.2633, 0.2593, 0.0394]], "relaxed_in": "r²SCAN", "before_relaxation": {"source": "a calculated one from the Alexandria database", "space_group": "P2/c", "cell": {"a": 6.902, "b": 4.63, "c": 7.693, "beta": 103.08}, "sites": [["Na", "2e", 0, 0.4722, 0.25], ["Sr", "2f", 0.5, 0.773, 0.25], ["Cu", "2a", 0, 0, 0], ["S", "4g", 0.2653, 0.2582, 0.0397]]}}, "notes_on_the_results": {"notes": ["Through its 4 S, Na shares edges with 2 Na and 2 Sr, and corners with 8 Sr. Through its 6 S, Sr shares edges with 2 Na and 6 Sr, and corners with 8 Na. That count leaves out Cu.", "The formation energy is relative to bcc Na, fcc Sr (ferromagnetic in r²SCAN, unlike the real metal; the moments lower that metal by about 8 meV per Sr atom), fcc Cu and orthorhombic S₈.", "No moments survive from a start with parallel spins.", "The band gap is indirect, from the zone-boundary point k = (0.5, 0, 0) to Γ. The least direct gap lies at Γ. Here k is in the reciprocal axes of the conventional cell."]}, "run_times": {"relaxation_and_ground_state": ["The learned potential PET-MAD, first guess at the structure, which DFT may not use (10 atoms): 11 s on 4 vCPUs (Intel Xeon).", "r²SCAN single point, 2 runs (10 atoms): 12 s (50 k-points, spin-polarised) and 14 s (168 k-points) on 4 vCPUs (Intel Xeon).", "r²SCAN relaxation (10 atoms, 50 k-points, 5 steps): 11 s on 4 vCPUs (Intel Xeon).", "r²SCAN single point with band energies (10 atoms, 36 k-points, bands at 109 k-points): 7 s on 16 vCPUs (Intel Xeon).", "r²SCAN single point with band energies (10 atoms, 36 k-points, bands at 27 k-points): 10 s on 4 vCPUs (Intel Xeon).", "Together these used 5.7 vCPU-minutes."]}}